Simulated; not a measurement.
{"formula": "CsCrTe2", "space_group": "R3m", "property": "relaxed structure and formation energy", "method": {"name": "r²SCAN+rVV10", "program": "dft"}, "notes": ["A learned potential took the relaxation's first steps, and DFT finished it. No distortion of lower symmetry was looked for, except any that an order of spins or orbitals brings, so the crystal may be unstable against one.", "The values with spin–orbit coupling rest on a further run, with no atom moved and the spins started along c. All the others leave it out.", "The hull is built from a list of measured and predicted phases of these elements, in the same method. Most of those were relaxed by a learned potential and then loosely by DFT, which in a few left the potential's cell as it was.", "In our tests the cohesive energies of 22 transition metals missed by 0.4 eV per atom on average, and a compound carries its elements' errors in proportion.", "A label such as Te1 counts that element's sites, in the structure's order.", "The formation energy is relative to bcc Cs, antiferromagnetic bcc Cr and trigonal Te.", "Our list of phases has no other structure of this formula, so none was compared.", "Its gap is called direct or indirect in the zone of the magnetic cell, which is twice as large as the crystal's primitive cell and folds its bands.", "Without a U, the gap in r²SCAN+rVV10 of a compound with moments on an open d shell can be several times too narrow.", "With spin–orbit coupling a gap in r²SCAN+rVV10 is usually too narrow, so it needn't be nearer the real one than the gap without.", "r²SCAN+rVV10 can choose the wrong magnetic order, or give one to a crystal that really has none."], "caution": "Some of these results are doubtful; see the notes after them.", "values": {"formation_energy_eV_per_atom": -0.803, "energy_above_hull_meV_per_atom": 0, "cohesive_energy_eV_per_atom": 3.19, "band_gap_eV": 0.8, "gap_is_direct": false, "least_direct_gap_eV": 1.31, "density_g_per_cm3": 5.68, "volume_Å3_per_atom": 32.14, "magnetic_order": "antiferromagnetic", "kind_of_order_is_decided_in_this_method": false, "net_moment_μB_per_formula_unit": 0.0, "formation_energy_with_spin_orbit_eV_per_atom": -0.797, "band_gap_with_spin_orbit_eV": 0.5, "dimensions_of_bonding": 3, "is_polar": true, "nearest_neighbours_Å": {"Cr–Te": 2.79, "Cs–Te": 3.72}, "neighbours": {"Cs": "6 Te (3 at 3.72 and 3 at 3.76 Å) [distorted CsTe₆ trigonal prism]", "Cr": "6 Te (3 at 2.79 and 3 at 2.80 Å) [CrTe₆ octahedron, angles 84 to 96°]", "Te1": "3 Cr at 2.79 Å and 3 Cs at 3.72 Å", "Te2": "3 Cr at 2.80 Å and 3 Cs at 3.76 Å"}, "lowest_mixture_of_other_formulas": [{"formula": "CsCr3Te5", "space_group": "C2/m", "share_of_atoms": 0.75, "formation_energy_eV_per_atom": -0.646, "structure_is_by_analogy": true}, {"formula": "Cs2Te", "space_group": "Pnma", "share_of_atoms": 0.25, "formation_energy_eV_per_atom": -1.257, "structure_is_from": "the Materials Project"}], "energy_above_that_mixture_meV_per_atom": -4}, "structure": {"cell": {"a": 4.159, "c": 25.749}, "sites": [["Cs", "3a", 0, 0, 0], ["Cr", "3a", 0, 0, 0.1678], ["Te", "3a", 0, 0, 0.5564], ["Te", "3a", 0, 0, 0.7788]], "relaxed_in": "r²SCAN+rVV10", "before_relaxation": {"source": "a calculated one, made by putting other elements into a structure from the Materials Project or the Crystallography Open Database and relaxing it with the learned potential PET-OMat", "space_group": "R3m", "cell": {"a": 4.226, "c": 25.691}, "sites": [["Cs", "3a", 0, 0, 0], ["Cr", "3a", 0, 0, 0.1679], ["Te", "3a", 0, 0, 0.5549], ["Te", "3a", 0, 0, 0.7801]]}}, "notes_on_the_results": {"notes": ["Through its 6 Te, Cr shares edges with 6 Cr. That count leaves out Cs.", "The relaxed crystal is itself among the listed phases, one from Alexandria.", "The magnetic order is undecided, since the lowest states are too close to rank with confidence.", "The gap depends on the order: in r²SCAN+rVV10 and on the same k-points, another state, with a net moment of 3.0 μB per formula unit, has a gap that is 0.07 eV narrower."], "on_the_method": {"known_error": "On compounds with a large volume per atom in our tests, it missed measured formation enthalpies by 0.06 eV per atom and volumes by 1.7% on average. Its competing phases and elements may have used any of our builds. Put on one zero, their energies agreed within 0.13 meV per atom in nine of ten, but about one magnetic run in fifty ended in another state."}}, "run_times": {"relaxation_and_ground_state": ["r²SCAN+rVV10 single point, 12 runs (spin-polarised): from 9 s (4 atoms, 98 k-points, light settings) to 38 s (4 atoms, 392 k-points) on 4 vCPUs (Intel Xeon), summing to 3.1 min.", "r²SCAN+rVV10 single point, 3 runs (16 atoms, spin-polarised, light settings): from 5 s (49 k-points) to 11 s (64 k-points) on 16 vCPUs, summing to 25 s.", "r²SCAN+rVV10 relaxation (4 atoms, 196 k-points, spin-polarised, 4 steps): 37 s on 4 vCPUs (Intel Xeon).", "r²SCAN+rVV10 single point with band energies, 3 runs (8 atoms, 196 k-points, spin-polarised): from 8 s (bands at 15 k-points) to 33 s (bands at 73 k-points) on 16 vCPUs (Intel Xeon), summing to 53 s.", "r²SCAN+rVV10 single point with band energies (8 atoms, 49 k-points, bands at 12 k-points, spin-polarised): 29 s on 4 vCPUs (Intel Xeon).", "r²SCAN+rVV10+SOC single point with band energies, 2 runs (8 atoms, 49 k-points): 10 s (with a search for the band edges over many further k-points) and 28 s (bands at 12 k-points) on 16 vCPUs (Intel Xeon).", "Together these used 48 vCPU-minutes."]}}